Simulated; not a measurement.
{"formula": "FeSe", "space_group": "P2/c", "property": "relaxed structure and formation energy", "method": {"name": "r²SCAN+rVV10", "program": "dft", "known_error": "On layered crystals in our tests, it missed measured formation enthalpies by 0.08 eV per atom and volumes by 1.9% on average. Its competing phases and elements may have used any of our builds. Put on one zero, their energies agreed within 0.13 meV per atom in nine of ten, but about one magnetic run in fifty ended in another state."}, "notes": ["The hull is built from a list of measured and predicted phases of these elements, in the same method. Most of those were relaxed by a learned potential and then loosely by DFT, which in a few left the potential's cell as it was.", "In our tests the cohesive energies of 22 transition metals missed by 0.4 eV per atom on average, and a compound carries its elements' errors in proportion.", "The formation energy is relative to ferromagnetic bcc Fe and trigonal Se.", "Its gap is called direct or indirect in the zone of the magnetic cell, which is twice as large as the crystal's primitive cell and folds its bands.", "r²SCAN's large moments can open a gap in a chalcogenide or pnictide of Fe, Co or Ni that is really a metal, as FeSe is, though a real gap may also be over twice as wide.", "r²SCAN+rVV10 can choose the wrong magnetic order, or give one to a crystal that really has none."], "structure": {"cell": {"a": 6.856, "b": 3.92, "c": 6.525, "beta": 106.43}, "sites": [["Fe", "4g", 0.1151, 0.2302, 0.1269], ["Se", "4g", 0.2644, 0.2699, 0.5151]], "relaxed_in": "r²SCAN+rVV10", "before_relaxation": {"source": "a calculated one from the Alexandria database", "space_group": "R-3m", "cell": {"a": 3.691, "c": 20.498}, "sites": [["Fe", "6c", 0, 0, 0.1345], ["Se", "6c", 0, 0, 0.254]]}}, "values": {"formation_energy_eV_per_atom": -0.355, "energy_above_hull_meV_per_atom": 27, "cohesive_energy_eV_per_atom": 4.17, "band_gap_eV": 0.07, "gap_is_direct": false, "least_direct_gap_eV": 0.14, "density_g_per_cm3": 5.32, "volume_Å3_per_atom": 21.02, "magnetic_order": "antiferromagnetic", "kind_of_order_is_decided_in_this_method": true, "net_moment_μB_per_formula_unit": 0.0, "dimensions_of_bonding": 2, "is_polar": false, "nearest_neighbours_Å": {"Fe–Se": 2.42}, "neighbours": {"Fe": "4 Se (2 at 2.42, 1 at 2.45 and 1 at 2.51 Å) and 3 Fe (1 at 2.55, 1 at 2.65 and 1 at 2.87 Å) [FeSe₄ tetrahedron, angles 100 to 118°]", "Se": "4 Fe (2 at 2.42, 1 at 2.45 and 1 at 2.51 Å)"}, "lowest_mixture_of_other_formulas": [{"formula": "Fe4Se5", "space_group": "P4/n", "share_of_atoms": 0.9, "formation_energy_eV_per_atom": -0.396, "structure_is_from": "our own calculations"}, {"formula": "Fe", "share_of_atoms": 0.1}], "energy_above_that_mixture_meV_per_atom": 1}, "measured": ["Measured on FeSe (P4/nmm): cohesive energy 707 kJ/mol (heats of formation).", "Measured on FeSe (P4/nmm): cohesive energy 707 kJ/mol, or 3.66 eV per atom (heats of formation).", "Measured on FeSe (P4/nmm): density 6.7 g/cm³ (300 K).", "Measured on FeSe (P4/nmm): formation enthalpy -0.39 eV/atom (298 K).", "Measured on FeSe (phase not stated): formation enthalpy -16.5 kcal/mol (298 K, precipitated).", "Measured on FeSe (phase not stated): formation enthalpy -16 kcal/mol (crystalline).", "Measured on FeSe (P4/nmm): volume 19.66 Å³/atom (295 K, diffraction).", "Measured on FeSe (P4/nmm): volume 19.68 Å³/atom (293 K, diffraction)."], "notes_on_the_results": {"notes": ["DFT reaches this structure both by itself and after a learned potential has taken the relaxation's first steps. No distortion of lower symmetry was looked for, except any that an order of spins or orbitals brings, so the crystal may be unstable against one.", "The crystal's relaxation began in space group R-3m with 4 atoms in the primitive cell, and didn't keep that symmetry.", "Through its 4 Se, Fe shares edges with 3 Fe, and corners with 6 Fe (Fe–Se–Fe 100 to 108°).", "The strongest bonds, judged by their lengths, form layers, and the shortest contact between those is Se–Se at 3.75 Å.", "The crystal lies 27 meV per atom above another structure of this formula, a measured one (COD 4002152) in space group P4/nmm. That structure has a formation energy of −0.382 eV per atom and 21.0 Å³ per atom, and is listed with 4 atoms in its primitive cell. On its own mesh of k-points, that structure's gap is 0.7 eV in r²SCAN+rVV10 (a full calculation may find another magnetic order, and a gap that differs by about 1 eV)."]}, "run_times": {"relaxation_and_ground_state": ["The learned potential PET-OMat, first guess at the structure, which DFT may not use (4 atoms): 9 s on 4 vCPUs (AMD EPYC).", "r²SCAN+rVV10 single point, 8 runs: from 7 s (4 atoms, 108 k-points, spin-polarised) to 23 s (8 atoms, 200 k-points, spin-polarised, light settings) on 4 vCPUs (Intel Xeon), summing to 98 s.", "r²SCAN+rVV10 single point, 8 runs (spin-polarised, light settings): from 5 s (8 atoms, 200 k-points) to 23 s (16 atoms, 128 k-points) on 16 vCPUs, summing to 98 s.", "r²SCAN+rVV10 relaxation, 12 runs (spin-polarised): from 12 s (8 atoms, 240 k-points, 8 steps) to 94 s (16 atoms, 784 k-points, 2 steps) on 16 vCPUs, summing to 8.8 min.", "r²SCAN+rVV10 relaxation, 2 runs (4 atoms): 26 s (500 k-points, 10 steps) and 28 s (242 k-points, spin-polarised, 7 steps) on 4 vCPUs (Intel Xeon).", "r²SCAN+rVV10 single point with band energies, 2 runs (16 atoms, 784 k-points, spin-polarised): 51 s (bands at 199 k-points) and 2.0 min (bands at 34 k-points) on 16 vCPUs.", "Together these used 3.7 vCPU-hours."]}}